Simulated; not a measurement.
{"formula": "CuGaCr4Te8", "space_group": "F-43m", "property": "relaxed structure and formation energy", "method": {"name": "r²SCAN+rVV10", "program": "dft"}, "notes": ["A learned potential took the relaxation's first steps, and DFT finished it. No distortion of lower symmetry was looked for, except any that an order of spins or orbitals brings, so the crystal may be unstable against one.", "The values with spin–orbit coupling rest on a further run, with no atom moved and the spins started along c. All the others leave it out.", "The hull is built from a list of measured and predicted phases of these elements, in the same method. Most of those were relaxed by a learned potential and then loosely by DFT, which in a few left the potential's cell as it was.", "In our tests the cohesive energies of 22 transition metals missed by 0.4 eV per atom on average, and a compound carries its elements' errors in proportion.", "The states at the Fermi level are averaged over about 0.1 eV.", "A label such as Te1 counts that element's sites, in the structure's order.", "Our list of phases has no other structure of this formula, so none was compared.", "r²SCAN+rVV10 can give a metal moments that are too large, or that the real one lacks, and can choose the wrong order."], "caution": "Some of these results are doubtful; see the notes after them.", "values": {"formation_energy_eV_per_atom": -0.418, "energy_above_hull_meV_per_atom": 0, "cohesive_energy_eV_per_atom": 3.43, "band_gap_eV": 0.0, "states_at_fermi_level_per_eV_per_atom": 0.08, "unenhanced_sommerfeld_coefficient_mJ_per_K2_per_mol_of_atoms": 0.19, "density_g_per_cm3": 6.28, "volume_Å3_per_atom": 25.74, "magnetic_order": "ferromagnetic", "kind_of_order_is_decided_in_this_method": false, "net_moment_μB_per_formula_unit": 11.9, "formation_energy_with_spin_orbit_eV_per_atom": -0.412, "band_gap_with_spin_orbit_eV": 0.0, "states_at_fermi_level_with_spin_orbit_per_eV_per_atom": 0.11, "dimensions_of_bonding": 3, "is_polar": false, "nearest_neighbours_Å": {"Cu–Te": 2.58, "Ga–Te": 2.64, "Cr–Te": 2.71}, "neighbours": {"Cu": "4 Te at 2.58 Å [CuTe₄ tetrahedron]", "Ga": "4 Te at 2.64 Å [GaTe₄ tetrahedron]", "Cr": "6 Te (3 at 2.71 and 3 at 2.76 Å) [CrTe₆ octahedron, angles 83 to 94°]", "Te1": "1 Ga at 2.64 Å and 3 Cr at 2.76 Å", "Te2": "1 Cu at 2.58 Å and 3 Cr at 2.71 Å"}, "shortest_distances_of_other_pairs_Å": {"Cr–Cr": 3.88}, "lowest_mixture_of_other_formulas": [{"formula": "CuCr2Te4", "space_group": "Fd-3m", "share_of_atoms": 0.5, "formation_energy_eV_per_atom": -0.391, "structure_is_from": "the Materials Project"}, {"formula": "Cr2Te3", "space_group": "P-31c", "share_of_atoms": 0.357, "formation_energy_eV_per_atom": -0.454, "structure_is_from": "the Materials Project"}, {"formula": "GaTe", "space_group": "C2/m", "share_of_atoms": 0.143, "formation_energy_eV_per_atom": -0.416, "structure_is_from": "the Materials Project"}], "energy_above_that_mixture_meV_per_atom": -1}, "structure": {"cell": {"a": 11.297}, "sites": [["Cu", "4a", 0, 0, 0], ["Ga", "4c", 0.25, 0.25, 0.25], ["Cr", "16e", 0.6287, 0.6287, 0.6287], ["Te", "16e", 0.3849, 0.3849, 0.3849], ["Te", "16e", 0.8681, 0.8681, 0.8681]], "relaxed_in": "r²SCAN+rVV10", "before_relaxation": {"source": "a calculated one, made by putting other elements into a structure from the Materials Project or the Crystallography Open Database and relaxing it with the learned potential PET-OMat", "space_group": "F-43m", "cell": {"a": 11.358}, "sites": [["Cu", "4a", 0, 0, 0], ["Ga", "4c", 0.25, 0.25, 0.25], ["Cr", "16e", 0.6283, 0.6283, 0.6283], ["Te", "16e", 0.3868, 0.3868, 0.3868], ["Te", "16e", 0.8674, 0.8674, 0.8674]]}}, "notes_on_the_results": {"notes": ["Through its 4 Te, Cu shares corners with 12 Cr. Through its 4 Te, Ga shares corners with 12 Cr. Through its 6 Te, Cr shares edges with 6 Cr, and corners with 3 Cu and 3 Ga.", "The formation energy is relative to fcc Cu, α-Ga, antiferromagnetic bcc Cr and trigonal Te.", "The relaxed crystal is itself among the listed phases, one built by analogy with a form of CuGaCr₄Se₈.", "The magnetic order is undecided, since the lowest states are too close to rank with confidence.", "It has no gap, as the valence and conduction bands overlap, by at least 0.21 eV.", "With spin–orbit coupling it has no gap, as the valence and conduction bands, of both spins together, overlap by at least 0.24 eV. Without it there is none, as they overlap by at least 0.13 eV. The two overlaps come from different k-points, so a change in them needn't all be the coupling's."], "on_the_method": {"known_error": "On compounds with a large volume per atom in our tests, it missed measured formation enthalpies by 0.06 eV per atom and volumes by 1.7% on average. Its competing phases and elements may have used any of our builds. Put on one zero, their energies agreed within 0.13 meV per atom in nine of ten, but about one magnetic run in fifty ended in another state."}}, "run_times": {"relaxation_and_ground_state": ["The learned potential PET-OMat, first guess at the structure, which DFT may not use (14 atoms): 10 s on 4 vCPUs (AMD EPYC).", "r²SCAN+rVV10 single point, 3 runs (14 atoms, spin-polarised): from 19 s (3×3×3 k-mesh) to 27 s (5×5×5 k-mesh, light settings) on 4 vCPUs (AMD EPYC), summing to 66 s.", "r²SCAN+rVV10 single point, 9 runs (spin-polarised): from 8 s (14 atoms, 5×5×5 k-mesh, light settings) to 66 s (28 atoms, 216 k-points) on 16 vCPUs (AMD EPYC), summing to 4.1 min.", "r²SCAN+rVV10 relaxation, 2 runs (spin-polarised): 24 s (14 atoms, 5×5×5 k-mesh, 6 steps) and 72 s (28 atoms, 64 k-points, 5 steps) on 16 vCPUs (AMD EPYC).", "r²SCAN+rVV10 single point with band energies, 5 runs (14 atoms, 432 k-points, spin-polarised): from 21 s (bands at 6 k-points) to 54 s (bands at 97 k-points) on 16 vCPUs (AMD EPYC), summing to 2.6 min.", "r²SCAN+rVV10 single point with density of states (14 atoms, 4×4×4 k-mesh, 8×8×8 k-mesh for the density of states, spin-polarised): 16 s on 16 vCPUs (AMD EPYC).", "r²SCAN+rVV10+SOC single point with density of states (14 atoms, 4×4×4 k-mesh, 8×8×8 k-mesh for the density of states): 77 s on 16 vCPUs (AMD EPYC).", "r²SCAN+rVV10+SOC single point with band energies (14 atoms, 4×4×4 k-mesh, bands at 13 k-points): 32 s on 16 vCPUs (AMD EPYC).", "Together these used 2.9 vCPU-hours."]}}